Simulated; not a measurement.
{"formula": "Li3UNp2S6", "space_group": "C2/m", "property": "magnetic ordering temperature, exchange couplings and magnons", "method": {"name": "r²SCAN linear response, with a classical Monte Carlo", "program": "The DFT code and UppASD 6.0.2", "known_error": "Our tests had too few crystals with such spins to give its error."}, "notes": ["These values belong to the calculated collinear order, which may well not be the real one, and another order would have others.", "Because of the f moments of Np and U, none of the figures below is given as a value.", "The spins are turned slightly, with all the electrons free to relax, and the energy is mapped on E = −Σ J e·e over pairs of unit vectors, so a positive J favours parallel spins.", "The response is on a k-mesh of 336 points, with 132 empty bands and a smearing of 0.1 eV.", "The Curie–Weiss temperature is much rougher than an ordering temperature, and can have the wrong sign where couplings compete.", "The remaining notes are on the crystal's structure and ground state.", "A partly filled 5f shell has several states in r²SCAN, and a calculation can end in one that is up to 0.1 eV per atom above the lowest, with another gap and another ranking of the magnetic orders.", "The ground state's moments on uranium and neptunium are the spins alone, without the orbital moments that spin–orbit coupling brings. The real moments on uranium and neptunium, and their order, may be quite different, or they may vanish.", "r²SCAN puts the filled 5f levels of uranium and neptunium too high and the empty ones too low, so the real gap may be much wider than r²SCAN's.", "r²SCAN can choose the wrong magnetic order, or give one to a crystal that really has none."], "caution": "Some of these results are doubtful; see the notes after them.", "values": {"curie_temperature_K": null}, "structure": {"cell": {"a": 6.974, "b": 12.081, "c": 6.601, "beta": 110.6}, "sites": [["Li", "2a", 0, 0, 0], ["Li", "4g", 0, 0.333, 0], ["U", "2d", 0, 0.5, 0.5], ["Np", "4h", 0, 0.1667, 0.5], ["S", "4i", 0.2519, 0, 0.754], ["S", "8j", 0.2489, 0.1663, 0.2454]], "relaxed_in": "r²SCAN", "starting_structure": "a calculated one from the Alexandria database"}, "ground_state": {"method": "r²SCAN", "program": "dft", "energy_above_hull_meV_per_atom": 42, "magnetic_order": "ferrimagnetic", "kind_of_order_is_decided_in_this_method": false}, "notes_on_the_results": {"notes": ["In this calculation it has a gap of only 0.07 eV. That is judged on a k-mesh, between whose points so narrow a gap may close. Its spins are U 2.94 and Np 3.98 μB, with what they induce around them. Spin–orbit coupling is left out, and the functional describes the f moments of Np and U badly, so what follows may be far from the truth.", "The chief couplings in meV, each with the first atom's number of such neighbours and how their spins lie: U–Np +3.84 (6 at 4.03 Å, half opposed), +0.09 (8 at 8.72 Å, half opposed); Np–Np +2.50 (3 at 4.03 Å, opposed), −0.41 (6 at 6.97 Å, parallel); U–U −1.56 (6 at 6.97 Å, parallel).", "All of one atom's couplings add up to: U −7.70, Np −8.74 meV. In such a sum each counts as positive where it favours this order. The model fades them out between 7 and 14 Å, and each sum is of the faded ones, though the chief couplings are given whole. Pairs that the crystal's symmetry relates have different couplings in this order, which no Heisenberg model on a rigid lattice would give. The couplings are therefore averaged, and then add up to: U −9.08, Np −9.43 meV. In the model, parallel spins lie 13 meV per spin below this order, with the structure held.", "Cooled in UppASD, the model ends in another collinear order, 13 meV per spin below this order. In that state the U–Np pairs at 4.03 Å that are opposed in this order have a mean cosine of +1.00, and the Np–Np pairs at 4.03 Å that are opposed in this order have a mean cosine of +1.00. That is for the averaged couplings. With those that were calculated, a small turn lowers this order's energy markedly, so a canted state or another order may lie lower.", "In a classical Monte Carlo (UppASD) the cooled state orders at 32 K, against 63 K in mean field. That state isn't the collinear order that was calculated. Couplings from small turns may not hold so far from the calculated order, so they suggest only that turning some spins would lower it. The Curie–Weiss temperature is +62 K for these classical spins. In a ferrimagnet the Curie–Weiss temperature describes only the susceptibility far above the transition, and says little about the transition itself.", "In our tests this response put near neighbours' couplings up to about 4 meV too far in favour of the order that it started from. With couplings as weak as these, that can decide whether the order is stable, and raise its temperature and its magnons' energies and speeds.", "With the same couplings, quantum spins that all had one S would have mean-field and Curie–Weiss temperatures (S + 1)/S times as large as these classical ones. But the model's moments differ in size, and if the real spins do too, no such factor holds.", "The remaining notes are on the crystal's structure and ground state.", "The magnetic order is undecided, since most of the net moment is that of U spins, alone or in chains or layers, on which the other spins' couplings largely cancel, and no order was obtained that differs only in that these alternate."]}, "run_times": {"this_property": ["r²SCAN single point (12 atoms, 4×4×4 k-mesh, spin-polarised, light settings): 1.9 min on 4 vCPUs (Intel Xeon).", "r²SCAN single point with exchange couplings (12 atoms, 336 k-points, spin-polarised): 60 min on 16 vCPUs (Intel Xeon).", "UppASD, classical Heisenberg Monte Carlo temperature scan with the model's ground state (3 spins and 207 couplings per cell, supercells of some thousands of spins): 38 s on 16 vCPUs (AMD EPYC).", "Together these used 16 vCPU-hours."]}}